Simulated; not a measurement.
{"formula": "Y4ScTe5", "space_group": "I4/m", "property": "orbital make-up of the electronic states", "method": {"name": "r²SCAN+rVV10, with Löwdin's projections of the states", "program": "our DFT code", "known_error": "In our tests on 61 crystals, our DFT code and VASP agreed within 0.05 eV on a centre and 1 point on a share nine times in ten, but another choice of orbitals often changes a share by 10 to 60% of itself, and typically moves a centre by 0.1 eV, or by 0.3 for an early metal's d and 0.7 for a metal's p."}, "notes": ["Our DFT code projects the states on free atoms' orbitals, made orthogonal by Löwdin's method, and our own script averages over energy, so counts and shares are approximate.", "A shell's centre is the mean energy of the middle 80% of its filled states, over all its element's atoms, and its marks are the means around their 10% and 90% points. Its count includes its share of the bonds, so a formally empty shell has one too.", "Energies are from the Fermi level, and states are counted down to −17 eV. A shell may have gaps between its marks, so its centre is a mean and needn't be a level. Weight in a distant band can pull a mark far out, and the centre too.", "Densities of states are of both spins, and are converged to about 5%, except beside narrow peaks and in dips. Those at the Fermi level are averaged over about 0.1 eV, so beside a steep edge they take in its tail.", "The rest of the states lies in shells that aren't named, such as most elements' outer s, or in no orbital, as between the atoms. Most metals' empty p shells aren't projected on, so their neighbours' counts and shares take in part of that weight.", "The d shells of Y and Sc are wide enough to take in part of the neighbours' states, so their weight in the filled states and at the Fermi level can be too high.", "These states are calculated without spin–orbit coupling, which would split Te 5p."], "structure": {"cell": {"a": 9.627, "c": 6.081}, "sites": [["Y", "8h", 0.1904, 0.4078, 0], ["Sc", "2a", 0, 0, 0], ["Te", "2b", 0, 0, 0.5], ["Te", "8h", 0.103, 0.7126, 0]], "relaxed_in": "r²SCAN+rVV10", "starting_structure": "a calculated one from the Alexandria database"}, "values": {"filled_shells": {"Y 4d": {"electrons_per_atom": 2.3, "centre_eV": null, "lower_mark_eV": null, "upper_mark_eV": -0.3}, "Sc 3d": {"electrons_per_atom": 2.0, "centre_eV": -2.65, "lower_mark_eV": -7.1, "upper_mark_eV": -0.2}, "Te 5s": {"electrons_per_atom": 1.6, "centre_eV": -12.96, "lower_mark_eV": -13.4, "upper_mark_eV": -12.6}, "Te 5p": {"electrons_per_atom": 4.5, "centre_eV": -4.65, "lower_mark_eV": -6.0, "upper_mark_eV": -3.6}}, "states_at_the_fermi_level_per_eV_per_atom": 0.61, "mean_states_per_eV_per_atom_in_ranges_from_the_fermi_level": {"−1.5 to 0 eV": 0.32, "−0.3 to 0 eV": 0.55, "0 to 0.3 eV": 0.65, "0 to 1.5 eV": 1.13}, "shares_at_the_fermi_level_percent": {"Y 4d": 62, "Sc 3d": 22, "Te 5p": 7, "Te 5s": 1, "the rest": 8}, "states_at_the_fermi_level_per_eV_per_atom_of_its_element": {"Y 4d": 0.94, "Sc 3d": 1.36, "Te 5s": 0.009, "Te 5p": 0.083}}, "ground_state": {"method": "r²SCAN+rVV10", "program": "our DFT code", "energy_above_hull_meV_per_atom": 48, "magnetic_order": "none"}, "notes_on_the_results": {"notes": ["Part of Y 4d lies far down, among the s bands, which pull its lower mark down to −9.4 eV, and can pull its centre too, which comes out at −3.36 eV, so neither is given as a value.", "Within 1.5 eV of the Fermi level the density of states, per eV and atom and averaged over about 0.1 eV, is highest (1.52) at +1.30 eV. Within 1.5 eV of the Fermi level it is lowest (0.11) at the lower end of that range."]}, "run_times": {"this_property": ["Our DFT code, r²SCAN+rVV10 single point with density of states (10 atoms, 7×7×7 k-mesh, 13×13×13 k-mesh for the density of states): 94 s on 16 vCPUs (Intel Xeon)."]}}